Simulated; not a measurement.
{"formula": "Rb5GeP3", "space_group": "Pnma", "property": "relaxed structure and formation energy", "method": {"name": "r²SCAN+rVV10", "program": "dft"}, "notes": ["A learned potential took the relaxation's first steps, and DFT finished it. No distortion of lower symmetry was looked for, except any that an order of spins or orbitals brings, so the crystal may be unstable against one.", "The hull is built from a list of measured and predicted phases of these elements, in the same method. Most of those were relaxed by a learned potential and then loosely by DFT, which in a few left the potential's cell as it was.", "A label such as Rb1 counts that element's sites, in the structure's order.", "The formation energy is relative to bcc Rb, diamond Ge and black P (measured enthalpies usually start from red P or else from white P, which lies higher)."], "caution": "Some of these results are doubtful; see the notes after them.", "values": {"formation_energy_eV_per_atom": -0.485, "energy_above_hull_meV_per_atom": 0, "cohesive_energy_eV_per_atom": 2.58, "band_gap_eV": 0.98, "gap_is_direct": false, "least_direct_gap_eV": 1.22, "density_g_per_cm3": 3.39, "volume_Å3_per_atom": 32.29, "magnetic_order": "none", "dimensions_of_bonding": 3, "is_polar": false, "nearest_neighbours_Å": {"Ge–P": 2.26, "Rb–P": 3.36, "Rb–Rb": 3.45}, "neighbours": {"Rb1": "8 Rb at 3.45 to 4.45 Å and 6 P (2 at 3.60, 1 at 3.80 and 3 at 3.82 Å) [distorted RbP₆ trigonal prism]", "Rb2": "5 P (1 at 3.50, 2 at 3.57 and 2 at 3.72 Å), 8 Rb at 3.66 to 4.45 Å and 2 Ge at 3.67 Å", "Rb3": "5 P (4 at 3.39 to 3.47 and 1 at 3.97 Å) and 4 Rb (2 at 3.49, 1 at 3.66 and 1 at 3.91 Å)", "Rb4": "5 P (1 at 3.36, 2 at 3.46 and 2 at 3.69 Å), 6 Rb at 3.49 to 4.06 Å and 2 Ge at 3.53 Å", "Rb5": "6 Rb (2 at 3.45 and 4 at 3.91 to 4.28 Å), 6 P at 3.47 to 4.02 Å and 2 Ge at 3.68 Å [distorted RbP₆ trigonal prism]", "Ge": "3 P (2 at 2.26 and 1 at 2.28 Å) and 6 Rb (2 at 3.53, 2 at 3.67 and 2 at 3.68 Å) [GeP₃ trigonal plane]", "P1, P2 and P3": "1 Ge at 2.26 to 2.28 Å and 9 Rb at 3.36 to 4.02 Å"}, "lowest_mixture_of_other_formulas": [{"formula": "Rb5P4", "space_group": "C2/m", "share_of_atoms": 0.714, "formation_energy_eV_per_atom": -0.521, "structure_is_by_analogy": true}, {"formula": "RbGe", "space_group": "P-43n", "share_of_atoms": 0.222, "formation_energy_eV_per_atom": -0.284, "structure_is_from": "the Materials Project"}, {"formula": "Rb3P", "space_group": "P6_3/mmc", "share_of_atoms": 0.064, "formation_energy_eV_per_atom": -0.301, "structure_is_by_analogy": true}], "energy_above_that_mixture_meV_per_atom": -31}, "measured": ["Measured at an unlisted temperature: a = 13.966 Å, b = 5.582 Å and c = 15.256 Å (Zeitschrift für Kristallographie 197, 263, 1991; COD 1008461). The relaxed volume is 2.3% smaller. In the measured cell, the relaxed fractional coordinates put every atom within 0.06 Å of its measured place.", "Measured: volume 33.04 Å³/atom (diffraction)."], "structure": {"cell": {"a": 13.851, "b": 5.534, "c": 15.164}, "sites": [["Rb", "4c", 0.0539, 0.25, 0.1529], ["Rb", "4c", 0.066, 0.25, 0.4459], ["Rb", "4c", 0.1167, 0.25, 0.6828], ["Rb", "4c", 0.2807, 0.25, 0.287], ["Rb", "4c", 0.3553, 0.25, 0.5455], ["Ge", "4c", 0.2614, 0.25, 0.9261], ["P", "4c", 0.1, 0.25, 0.9057], ["P", "4c", 0.3135, 0.25, 0.0672], ["P", "4c", 0.3665, 0.25, 0.8107]], "relaxed_in": "r²SCAN+rVV10", "before_relaxation": {"source": "a measured one from the Crystallography Open Database", "space_group": "Pnma", "cell": {"a": 13.966, "b": 5.582, "c": 15.256}, "sites": [["Rb", "4c", 0.0512, 0.25, 0.1501], ["Rb", "4c", 0.0653, 0.25, 0.4451], ["Rb", "4c", 0.1152, 0.25, 0.6829], ["Rb", "4c", 0.2783, 0.25, 0.2862], ["Rb", "4c", 0.3546, 0.25, 0.5461], ["Ge", "4c", 0.2621, 0.25, 0.9267], ["P", "4c", 0.1035, 0.25, 0.9051], ["P", "4c", 0.3141, 0.25, 0.0666], ["P", "4c", 0.3668, 0.25, 0.812]]}}, "notes_on_the_results": {"notes": ["No moments survive from a start with parallel spins.", "The band gap is indirect, from a point near k = (0.33, 0, 0) to the zone-boundary point k = (0, 0.5, 0). The least direct gap lies at Γ. Here k is in the reciprocal axes of the conventional cell.", "At its size, the gap in r²SCAN+rVV10 is typically 20 to 40% too narrow, by our tests, and can be under half the real one."], "on_the_method": {"known_error": "On compounds with a large volume per atom in our tests, it missed measured formation enthalpies by 0.06 eV per atom and volumes by 1.7% on average. Its competing phases and elements may have used any of our builds. Put on one zero, their energies agreed within 0.13 meV per atom in nine of ten, but about one magnetic run in fifty ended in another state."}}, "run_times": {"relaxation_and_ground_state": ["The learned potential PET-MAD, first guess at the structure, which DFT may not use (36 atoms): 13 s on 4 vCPUs (AMD EPYC).", "r²SCAN+rVV10 single point, 2 runs (36 atoms): 22 s (40 k-points) and 29 s (8 k-points, spin-polarised) on 16 vCPUs (AMD EPYC).", "r²SCAN+rVV10 relaxation (36 atoms, 20 k-points, 6 steps): 25 s on 16 vCPUs (AMD EPYC).", "r²SCAN+rVV10 single point with band energies, 2 runs (36 atoms, 8 k-points): 33 s (bands at 37 k-points) and 34 s (bands at 36 k-points) on 16 vCPUs (AMD EPYC).", "Together these used 39 vCPU-minutes."]}}